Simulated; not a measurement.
{"formula": "GaIrSe3", "space_group": "P2_1/m", "property": "band gap under pressure", "method": {"name": "r²SCAN+rVV10, from cells of slightly less and more volume with the shape and atoms relaxed, at 0 K", "program": "dft", "known_error": "In our tests of r²SCAN on nine mostly stiff crystals without moments, the gap's dE/d ln V was on average 1.0 eV from the measured one and its dE/dP 7 meV per GPa, though a soft crystal's error per GPa can be many times that."}, "notes": ["Its molecules, chains or layers are only weakly bound to one another, so the modulus, and any slope per GPa, is rough.", "The slopes leave out spin–orbit coupling, which can change them."], "caution": "Some of these results are doubtful; see the notes after them.", "structure": {"cell": {"a": 6.401, "b": 3.769, "c": 9.602, "beta": 97.42}, "sites": [["Ga", "2e", 0.026, 0.25, 0.2502], ["Ir", "2e", 0.4542, 0.25, 0.8289], ["Se", "2e", 0.1433, 0.25, 0.6485], ["Se", "2e", 0.3968, 0.25, 0.2991], ["Se", "2e", 0.7102, 0.25, 0.0528]], "relaxed_in": "r²SCAN+rVV10", "starting_structure": "a calculated one from the Alexandria database"}, "values": {"gap_slope_with_pressure_meV_per_GPa": -35.5, "gap_slope_with_log_volume_eV": 1.03, "least_direct_gap_slope_with_log_volume_eV": 0.56, "hydrostatic_bulk_modulus_GPa": 29.0}, "ground_state": {"method": "r²SCAN+rVV10", "program": "dft", "energy_above_hull_meV_per_atom": 88, "band_gap_eV": 0.9, "band_gap_with_spin_orbit_eV": 0.88, "magnetic_order": "none"}, "notes_on_the_results": {"notes": ["With 2% less and more volume (steps of 0.02 in ln V), and the shape and atoms relaxed, the pressure changes by +0.63 and −0.53 GPa, which is a bulk modulus of 29.0 GPa. Each 1% of volume changes a by 0.09%, b by 0.09% and c by 0.86%, and the angles too.", "The r²SCAN+rVV10 gap changes by −24 meV when squeezed and by +18 meV when stretched, so dE/d ln V is 1.03 eV and dE/dP is −35.5 meV per GPa.", "The least direct gap changes by −14 meV when squeezed and by +8 meV when stretched, so its dE/d ln V is 0.56 eV and its dE/dP is −19.2 meV per GPa. The two sides differ, so that slope is rough.", "A slope of under 1 eV in the volume is within the method's error, so even its sign is unsure.", "The remaining notes are on the crystal's structure and ground state.", "Another structure of this formula, one built by analogy with a form of GaRhSe₃, in space group Pnma, lies 64 meV per atom below the crystal.", "At its size, the gap in r²SCAN+rVV10 is typically 20 to 40% too narrow, by our tests, and can be under half the real one."]}, "run_times": {"this_property": ["r²SCAN+rVV10 relaxation in a fixed cell, 9 runs (10 atoms, 168 k-points): from 14 s (1 step) to 40 s (6 steps) on 16 vCPUs (Intel Xeon), summing to 3.9 min.", "r²SCAN+rVV10 single point with band energies, 3 runs (10 atoms, 100 k-points, bands at 44 k-points): 10 to 12 s each on 16 vCPUs (Intel Xeon), summing to 32 s.", "Together these used 70 vCPU-minutes."]}}